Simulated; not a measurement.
{"formula": "Rb3CaNi2F9", "space_group": "P-3m1", "property": "refractive index and optical absorption", "method": {"name": "r²SCAN+U by independent particles, moved to HSE06's gap, without excitons, local fields, phonons or spin–orbit coupling", "program": "dft", "known_error": "We have no test on magnets, and in our tests on 54 other crystals with direct gaps over 1.2 eV, it missed the refractive index measured below the gap by 3% on average."}, "notes": ["In a magnet one shift for all transitions is crude, and those within an ion's own shell, which colour many such crystals, are missing.", "The onsets share the error of HSE06's gap. In our tests on 44 magnetic insulators of 3d metals, HSE06 missed the measured gap, mostly an edge of absorption, by 0.7 eV on average, and was usually too wide.", "The remaining notes are on the crystal's structure and ground state.", "In our tests on five chlorides and bromides, the gap in r²SCAN with a U was up to 1.5 eV too narrow. We have tested no fluoride, whose gap may be several eV too narrow.", "r²SCAN+U can choose the wrong magnetic order, or give one to a crystal that really has none."], "structure": {"cell": {"a": 5.921, "c": 7.28}, "sites": [["Rb", "1a", 0, 0, 0], ["Rb", "2d", "1/3", "2/3", 0.3252], ["Ca", "1b", 0, 0, 0.5], ["Ni", "2d", "1/3", "2/3", 0.842], ["F", "3e", 0.5, 0, 0], ["F", "6i", 0.1753, 0.8247, 0.6799]], "relaxed_in": "r²SCAN+U (U = 2.4 eV on Ni)", "starting_structure": "a calculated one from the Alexandria database"}, "values": {"refractive_index_at_long_wavelengths": 1.51, "electronic_permittivity": 2.28, "refractive_index_at_589_nm": 1.52, "birefringence_at_long_wavelengths": 0.0, "birefringence_at_589_nm": 0.0, "abbe_number": 84, "onset_of_direct_absorption_at_1_per_μm_eV": 6.82, "onset_above_band_gap_eV": 0.33, "onset_of_direct_absorption_at_10_per_μm_eV": 6.87, "direct_absorption_at_589_nm_per_μm": 0, "efficiency_of_an_ideal_solar_cell_0.5_μm_thick_by_direct_absorption_percent": 0.0}, "ground_state": {"method": "r²SCAN+U", "program": "dft", "energy_above_hull_meV_per_atom": 2, "magnetic_order": "antiferromagnetic"}, "notes_on_the_results": {"notes": ["Every transition is moved up by 1.10 eV, which makes the least direct gap 6.51 eV, as in HSE06. That is also its band gap, to within 0.02 eV.", "The transition across r²SCAN+U's least direct gap, at L, is forbidden or nearly so: its Kane energy 2|p|²/m is under 0.01 eV. No transition at that point up to 3.0 eV higher has a mean Kane energy of 1 eV.", "Direct absorption that is under 1 per μm, but can still matter in a thick piece, begins at the least direct gap of 6.51 eV.", "The polarisations' onsets lie close together: their spread, from where one reaches 1 per μm to where all do, is 0.04 eV.", "Up to 14 eV, the mean ε₂, smoothed by 0.1 eV, has 6 peaks, of which the lowest in energy and the most prominent are 1.3 at 7.0 eV, 0.52 at 8.2 eV, 1.3 at 9.7 eV and 2.2 at 12.9 eV."]}, "run_times": {"this_property": ["HSE06 single point with band energies (15 atoms, 36 k-points, bands at 4 k-points, spin-polarised): 71 s on 16 vCPUs (Intel Xeon).", "r²SCAN+U single point with independent-particle optics (15 atoms, 240 k-points, 130 bands, k·p interpolation between the k-points, spin-polarised): 52 s on 16 vCPUs (Intel Xeon).", "r²SCAN+U single point with independent-particle optics (15 atoms, 240 k-points, 1 k-point for the optics, 45 empty bands, spin-polarised): 23 s on 16 vCPUs (AMD EPYC).", "Together these used 39 vCPU-minutes."]}}